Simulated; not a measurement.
{"formula": "Ga2AsP", "space_group": "P-4m2", "property": "point defect", "of": {"defect": "interstitial P"}, "method": {"name": "r²SCAN supercell at one k-point, searched from several starting structures in PBEsol, corrected for its size, and set against HSE06's band edges", "program": "VASP 6.6.1, with our DFT code for the band edges and the permittivity, and pydefect 0.10.1 for the correction", "known_error": "This sort of defect wasn't checked systematically, but donors' levels deeper than 0.1 eV were 0.4 eV from measured ones on average, and anion vacancies' 0.6 eV, and localised holes were up to 0.8 eV too deep; formation energies were 0.5 eV off for Schottky and Frenkel pairs, nearly all in halides, and a like calculation of neutral oxygen vacancies was 0.8 eV off."}, "notes": ["The remaining notes are on the crystal's structure and ground state.", "The gap in r²SCAN is typically 20 to 30% too narrow, by our tests."], "caution": "Some of these results are doubtful; see the notes after them.", "values": {"host_band_gap_eV": 1.89, "stable_charges": [1, 0, -1], "transition_levels": [{"charges": "+1/0", "above_valence_band_eV": null, "below_conduction_band_eV": null}, {"charges": "0/-1", "above_valence_band_eV": 1.0, "below_conduction_band_eV": 0.89, "kind": "hole localised at the defect"}], "formation_energy_with_fermi_level_at_valence_band_top_eV": {"+3": 3.53, "+2": 3.22, "+1": 2.87, "0": 3.42, "-1": 4.42}, "formation_energy_with_fermi_level_in_mid_gap_eV": 3.42, "growth_for_these_energies": {"favours_the_defect": "most", "chemical_potentials_from_elements_at_0_K_eV": {"P": -0.14}, "in_equilibrium_with": ["the phases into which the crystal would decompose, in its place", "elemental As", "solid GaP from the Materials Project"]}, "opposite_growth": {"chemical_potentials_from_elements_at_0_K_eV": {"P": -1.05}, "in_equilibrium_with": ["the phases into which the crystal would decompose, in its place", "elemental Ga", "solid GaAs from the Materials Project"], "adds_to_formation_energy_eV": 0.91}, "unpaired_electrons": {"+1": 0, "0": 1, "-1": 0}}, "structure": {"cell": {"a": 3.929, "c": 5.559}, "sites": [["Ga", "2g", 0, 0.5, 0.2585], ["As", "1a", 0, 0, 0], ["P", "1c", 0.5, 0.5, 0.5]], "relaxed_in": "r²SCAN", "starting_structure": "an ordered model of a disordered alloy, made by putting other elements into a structure from the Materials Project or the Crystallography Open Database and relaxing it with the learned potential PET-OMat"}, "ground_state": {"method": "r²SCAN", "program": "our DFT code", "energy_above_hull_meV_per_atom": 8, "magnetic_order": "none"}, "notes_on_the_results": {"notes": ["Charges from +3 to −3 were calculated, in a supercell of 48 atoms whose images lie 10.4 Å apart. There, at one mean-value k-point, away from Γ, VASP relaxed 25 defect structures with PBEsol, and then, with r²SCAN, the best at each charge that the defect held. A relaxation stops, often at its first step in the second functional, once it is predicted to gain under 4 meV more in the first or 8 meV in the second, and that gain is counted. One that runs out of steps may have up to 50 meV left. The size correction (after Kumagai and Oba) uses a static permittivity of 12.3.", "Aligned by the mean electrostatic potential, HSE06's valence-band top lies 0.20 eV below r²SCAN's, and its conduction-band bottom 0.14 eV above r²SCAN's, whose gap is 1.55 eV with the supercell's settings. Unless it is said below, a deep level stays put while those edges move, so its depth changes by that edge's shift.", "The level (+1/0) isn't settled, since if the localised hole comes out too deep, it comes out too near the valence band. The crossing (+1/−1) doesn't depend on that, and lies 0.78 eV above the valence-band top. At the level (0/−1) the hole is localised on and around one P (one with 2 Ga neighbours). Its energy is taken from the orbital that it empties, in the distorted cell with that orbital filled, since r²SCAN would spread it out, and moves with the valence-band top from r²SCAN to HSE06. In our tests holes that spread this far over their neighbours came out 0.2 to 0.3 eV too deep in a cell of the usual size.", "At a charge of −1, it has 1 P at 2.13 Å and 2 Ga at 2.26 to 2.29 Å, and one P atom has moved 1.1 Å away from it. At a charge of +1, it has 1 P at 2.16 Å, 1 Ga at 2.22 Å and 1 As at 2.37 Å, and one Ga atom has moved 0.8 Å away from it. At a charge of 0 the defect has the localised hole. 24% of its orbital is on one P, with 22% on another P and 14% in all on two Ga nearby. The first P's 2 bonds to Ga, of 2.25 to 2.29 Å, lengthen by 0.03 Å. The P moves 0.20 Å relative to those neighbours.", "At a charge of +3 it or the atoms near it can rearrange, but the best such structure that was found misses being stable by 0.66 eV where it comes nearest: it has 2 P at 2.37 to 2.41 Å and 2 As at 2.39 Å.", "These energies put the crystal 8 meV per atom above its competing phases of other formulas, which is within the functional's error, so it is taken as level with them, which narrows the chemical potentials' range or fixes them. From its element at 0 K, whatever else that would form, it costs 0.14 eV less.", "The following capture's numbers are only for information, and aren't settled, since the carrier is loosely trapped, and in GaN such a one's emission came out 0.8 eV too low. At a charge of 0 the defect can capture an electron from the conduction-band bottom, which frees 0.89 eV. The atoms then move, by 2.6 amu^½ Å in mass-weighted distance, and give 0.21 eV to phonons, so the emission peaks at 0.68 eV. Of that relaxation, 0.05 eV is the correction for the cell's size, mostly for the ions' polarisation beyond it. The motion and its forces are only those within the cell. By the forces that set off that motion, the phonons' mean energy is 29 meV, and so the Huang–Rhys factor is 7.1. That makes the band 0.18 eV wide at half its height in the cold, and 0.26 eV at 300 K. The two states' parabolas cross 0.56 eV up, which is the classical barrier to capture without light. Any error in HSE06's gap passes into these energies.", "These numbers aren't settled, and are only for information. Counted from the valence-band top, the runs put the level (+1/0) at 0.55 eV.", "With the Fermi level at the valence-band top, the formation energy is 8.34 eV at a charge of −2 and 10.30 eV at −3. By these runs those charges are never stable, and in a larger cell the defect may not keep them.", "The size correction reaches 1.7 eV, so the energy at a charge of +3 is less sure. The charge 0 is stable by only 0.22 eV, which is within this method's error, so it may not be stable at all. Only its likeliest places were calculated, so a lower one may have been missed. Only the nearest neighbours are listed, so longer bonds may be left out.", "Another form of this crystal is 4 meV per atom lower, so this one may be unstable to a distortion that this supercell can't hold."]}, "run_times": {"this_property": ["Our DFT code, r²SCAN single point (4 atoms, 96 k-points): 5 s on 4 vCPUs (AMD EPYC).", "Our DFT code, HSE06 single point with band energies (4 atoms, 108 k-points, bands at 1 k-point): 13 s on 16 vCPUs (AMD EPYC).", "Our DFT code, r²SCAN single point with band energies (4 atoms, 216 k-points, bands at 4 k-points): 7 s on 4 vCPUs (AMD EPYC).", "Our DFT code, r²SCAN DFPT Γ-point phonons, permittivity and Born charges with their ground state (4 atoms, 245 k-points, 1,183-point k-mesh for the density and further k-points of its own for the field's response): 41 s on 4 vCPUs (AMD EPYC).", "pydefect, finite-size charge corrections, 35 runs: 2 to 3 s each on 4 vCPUs (AMD EPYC), summing to 74 s.", "Its runs, timed or not, include those on the perfect crystal, and any on an element, but not those behind its hull of competing phases."]}}